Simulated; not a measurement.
{"molecule": "Hf(NHMe)(NMe2)3", "what": "The cross section and rate for the ionisation of tris(dimethylamido)(methylamido)hafnium by electrons, with its polarisability, in the gas", "formula": "C7H22HfN4", "ligands": {"NHMe": "methylamido", "NMe2": "dimethylamido"}, "about": "Each species is calculated as one molecule in vacuum, in its lowest form found. Molecules are chosen to fill series, and some have never been made.", "series": ["The ions of M(NHMe)(NMe2)3, in the gas", "The ions of Hf(NMe2)3X, in the gas", "The ions of Hf(NHMe)X3, in the gas", "The ions of Hf(NHMe)₄₋ₙ(NMe2)ₙ, in the gas"], "method": {"structure": "The lowest form found of the neutral, a singlet, from starts that the learned potential OrbMol-v2 proposed. It was relaxed in ωB97X-D3(BJ), in PySCF.", "cross_section": "The binary-encounter-Bethe (BEB) model of Kim and Rudd (Phys. Rev. A 50, 3954), a formula with no fitted constant, on the binding and kinetic energies of Hartree–Fock orbitals from PySCF 2.15.1. Those are in def2-TZVP. The level with the largest share (90%) of the orbital that ωB97X-D3(BJ)'s ion lacks is moved to ωB97M-V's vertical ionisation energy, as is any that lies above that, and the others keep Hartree–Fock's energies, which are often too deep. The rates depend strongly on those levels, so they're rougher than the peak. It's the total over all the ions that a collision gives, but leaves out excitation followed by autoionisation. Orbitals of like energies are listed together. Atoms beyond Ne have that basis uncontracted, and SBKJC core potentials, after Huo and Kim (Chem. Phys. Lett. 319, 576). Ionisation from those cores is left out.", "on_G₀W₀'s_levels": "The same sum, on ωB97X-D3(BJ)'s orbitals in that basis, with their binding energies from PySCF's G₀W₀ (density-fitted, by analytic continuation), and with no level moved. Each estimates a band of the photoelectron spectrum, without spin–orbit coupling, though beyond about 20 eV a real band often breaks up into satellites. Levels that DFT puts deeper than 40 eV only keep DFT's energies, and are marked so. A level's make-up is Löwdin's, in the free atoms' orbitals.", "dipole_and_polarisability": "ωB97M-V without its VV10 term, in PySCF, with all electrons in x2c-TZVPPall and diffuse functions. The polarisability is the electronic part alone, from the dipole in small static fields."}, "checks_against_measurements": ["On 1 measured peak cross section of a transition metal's compound, BEB on Hartree–Fock's levels is off by 0.30 Å² (2.0%), but that is too few to judge. BEB on G₀W₀'s levels is off by 9.7%.", "The rates, and the cross sections away from the peak, aren't checked.", "On 23 measured first photoelectron bands of transition metals' compounds (mostly closed shells), G₀W₀ is off by a mean of 0.25 eV (2.6%) and at most 0.7 eV, which passes the limit of 5% that was set beforehand. Their deeper levels aren't checked.", "On 16 measured polarisabilities (of hydrides, halides, three metallocenes and OsO4), ωB97M-V is off by a mean of 0.31 Å³ (3.6%), which passes the limit of 6% that was set beforehand, as do its trends. It had no case like this one, so this counts as unchecked."], "vertical_ionisation_energy_eV": {"ωB97M-V": 7.53, "PBE0-D3(BJ)": 7.09, "r²SCAN-D4": 6.8, "B2GP-PLYP-D3(BJ)": 7.49}, "Hartree–Fock_orbitals_[binding_eV,kinetic_eV,electrons]": [[8.8, 40.8, 2, "moved to the ionisation energy"], [9.2, 39.4, 4], [9.7, 38.2, 2], [12.2, 41.4, 6], [12.7, 38.0, 2], [13.7, 33.7, 6], [14.4, 27.5, 6], [14.9, 35.7, 2], [15.5, 27.0, 2], [16.0, 33.4, 6], [16.5, 27.4, 8], [16.7, 27.2, 2], [16.9, 30.9, 2], [17.3, 27.9, 2], [22.1, 39.6, 6], [23.6, 38.5, 2], [25.6, 36.7, 6], [30.5, 47.6, 2], [31.6, 46.9, 6], [44.0, 42.7, 6], [80.5, 33.1, 2], [305.9, 436.0, 14], [422.1, 601.9, 8]], "BEB_cross_section_Å²": {"8 eV": 0.1, "10 eV": 0.808, "12 eV": 2.06, "15 eV": 4.77, "20 eV": 11.5, "30 eV": 21.8, "50 eV": 30.6, "70 eV": 32.7, "100 eV": 32.0, "200 eV": 25.6, "500 eV": 15.1, "1000 eV": 9.14}, "its_peak": {"eV": 76, "Å²": 32.8}, "BEB_rate_coefficient_for_Maxwellian_electrons_m³_per_s": {"kT = 2 eV": {"value": 1.2e-15, "with_the_methods'_highest_and_lowest_ionisation_energies": [1.2e-15, 1.5e-15]}, "kT = 3 eV": {"value": 7.6e-15, "with_the_methods'_highest_and_lowest_ionisation_energies": [7.6e-15, 8.8e-15]}, "kT = 5 eV": {"value": 4.4e-14, "with_the_methods'_highest_and_lowest_ionisation_energies": [4.4e-14, 4.8e-14]}, "kT = 10 eV": {"value": 2.2e-13, "with_the_methods'_highest_and_lowest_ionisation_energies": [2.2e-13, 2.3e-13]}}, "on_G₀W₀'s_levels": {"G₀W₀_levels_[binding_eV,kinetic_eV,electrons,make-up]": [[7.7, 42.0, 2, "74% N 2p"], [8.1, 40.9, 2, "74% N 2p"], [8.3, 39.7, 2, "63% N 2p"], [8.7, 38.9, 2, "67% N 2p"], [10.9, 43.0, 6, "45% N 2p"], [11.5, 39.2, 2, "43% N 2p, 23% H 1s"], [12.8, 34.1, 6, "52% C 2p, 33% H 1s"], [13.6, 28.1, 6, "59% C 2p, 38% H 1s"], [13.7, 35.8, 2, "39% C 2p, 32% N 2p"], [14.4, 27.4, 2, "54% C 2p, 30% H 1s"], [14.8, 33.9, 6, "49% C 2p, 27% N 2p"], [15.2, 28.3, 8, "50% C 2p, 24% H 1s"], [15.4, 27.3, 2, "51% C 2p, 25% H 1s"], [15.5, 31.6, 2, "38% C 2p, 32% N 2p"], [15.8, 27.8, 2, "44% C 2p, 25% N 2p"], [19.6, 40.7, 6, "32% H 1s, 23% C 2p"], [21.0, 39.7, 2, "35% H 1s, 29% C 2s"], [22.6, 37.9, 6, "48% C 2s, 31% H 1s"], [26.0, 48.2, 2, "46% N 2s, 20% C 2s"], [26.8, 47.5, 6, "41% N 2s, 28% C 2s"], [39.2, 42.7, 6, "96% Hf 5p"], [71.9, 33.5, 2, "96% Hf 5s", "DFT's"], [279.9, 435.5, 14, "99% C 1s", "DFT's"], [391.0, 601.4, 8, "100% N 1s", "DFT's"]], "BEB_cross_section_Å²": {"8 eV": 0.0496, "10 eV": 1.37, "12 eV": 3.13, "15 eV": 6.85, "20 eV": 15.2, "30 eV": 26.8, "50 eV": 36.0, "70 eV": 37.9, "100 eV": 36.6, "200 eV": 28.9, "500 eV": 16.8, "1000 eV": 10.2}, "its_peak": {"eV": 72, "Å²": 37.9}, "BEB_rate_coefficient_for_Maxwellian_electrons_m³_per_s": {"kT = 2 eV": 1.7e-15, "kT = 3 eV": 1.1e-14, "kT = 5 eV": 5.9e-14, "kT = 10 eV": 2.8e-13}, "agreement": "Its first level, at 7.74 eV, is 3% above ωB97M-V's vertical ionisation energy. Its peak is 16% above that on Hartree–Fock's levels, and its rate at kT = 3 eV is 42% above theirs."}, "in_ωB97M-V": {"dipole_moment_D": 0.37, "mean_polarisability_Å³": 25.3}, "atoms_in_ωB97X-D3(BJ)_Å": "Hf 0.000 0.000 0.000; C 2.046 -2.372 -0.273; N 1.809 -0.972 0.044; H 1.108 -2.843 -0.613; H 2.396 -2.959 0.597; H 2.784 -2.507 -1.086; H 2.654 -0.522 0.372; C -2.353 -1.450 1.564; N -1.523 -1.325 0.388; C -1.879 -2.267 -0.654; H -3.426 -1.285 1.334; H -2.063 -0.709 2.326; H -2.271 -2.455 2.027; H -1.743 -3.320 -0.332; H -2.933 -2.154 -0.977; H -1.250 -2.114 -1.549; C 0.251 1.103 2.731; N 0.000 1.518 1.365; C -0.224 2.940 1.227; H 1.146 1.596 3.160; H -0.604 1.320 3.402; H 0.434 0.013 2.779; H -0.411 3.195 0.172; H 0.651 3.530 1.565; H -1.096 3.280 1.819; C 0.564 0.823 -3.039; N -0.288 0.765 -1.874; C -1.616 1.300 -2.110; H 0.137 0.258 -3.893; H 0.721 1.865 -3.385; H 1.551 0.392 -2.809; H -1.591 2.372 -2.390; H -2.150 0.758 -2.917; H -2.238 1.216 -1.200", "run_times": ["ωB97X-D3(BJ) relaxations of a neutral species, with its vibrations, and its single points in four functionals and with spin–orbit coupling, and its ions at that structure, its Hartree–Fock orbitals and its dipole in small fields, in PySCF (34 atoms): 4,035 s on 16 vCPUs (AMD EPYC).", "ωB97X-D3(BJ) single points of a neutral and its cation, with the neutral's Hartree–Fock orbitals and G0W0 levels, in PySCF (34 atoms): 621 s on 32 vCPUs (AMD EPYC)."]}